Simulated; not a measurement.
{"formula": "CsLiBr2", "space_group": "P4/nmm", "property": "large polarons", "method": {"name": "r²SCAN+rVV10, by Fröhlich's model and Feynman's solution of it, from the band masses, the Born charges and the vibrations at Γ, with the response to a field in r²SCAN", "program": "dft", "known_error": "In our tests on six simple semiconductors and halides, the electrons' coupling lay within 20% of the value that follows from measurements in five (listed by Devreese, arXiv:cond-mat/0004497) and was half of it in CuCl (whose measured phonon we took from memory), and holes, edges of d or f bands and compounds of Pb, Bi or Po weren't tested."}, "notes": ["Spin–orbit coupling is left out. Where an edge is made of the levels of Br, other than s levels, it can change that carrier's mass severalfold, and the other values change with the mass.", "Masses are in electron masses, at the polar phonons' energy from each band edge, and α is the Fröhlich coupling. The model leaves out short-range forces, which can trap a carrier whatever its α.", "The remaining notes are on the crystal's structure and ground state.", "The gap of a halide in r²SCAN+rVV10 is typically 25 to 35% too narrow, by our tests."], "structure": {"origin_choice": 2, "cell": {"a": 5.135, "c": 9.798}, "sites": [["Cs", "2c", 0.25, 0.25, 0.2982], ["Li", "2c", 0.25, 0.25, 0.9157], ["Br", "2a", 0.75, 0.25, 0], ["Br", "2c", 0.25, 0.25, 0.6627]], "relaxed_in": "r²SCAN+rVV10", "starting_structure": "a calculated one from the Materials Project"}, "values": {"electron_frohlich_coupling": 3.15, "electron_polaron_binding_meV": 74, "electron_polaron_mass_m_e": 0.71, "hole_frohlich_coupling": null, "hole_polaron_binding_meV": null, "hole_polaron_mass_m_e": null, "mean_longitudinal_polar_phonon_meV": 23}, "ground_state": {"method": "r²SCAN+rVV10", "program": "dft", "energy_above_hull_meV_per_atom": 1, "magnetic_order": "none"}, "notes_on_the_results": {"notes": ["ε∞ is 2.80 and ε₀ is 6.62, and 1/ε∞ − 1/ε₀, as a mean over directions, is 0.205. The longitudinal polar modes that screen most lie between 11 and 44 meV. One mean stands for them only roughly.", "Electrons, at Γ: the conductivity mass is 0.36, and α uses ⟨√m⟩² = 0.36. Summed over the polar modes, α is 3.15, and with a mean phonon of 22 meV the length √(ħ/2mω) is 21.7 Å. The polaron is bound by 74.1 meV, and its mass is 0.71.", "Holes, at A: by our interpolation, one of their bands is flat, or curves the other way, in some direction, so no mass is given, and the model isn't applied.", "Each band within 0.12 eV of an edge is calculated out to 0.4 Å⁻¹ from it, and interpolated smoothly between the calculated directions. The conductivity mass is from the carriers' mean squared speed in those bands, by Boltzmann's weights. Their kT is set to two fifths of the phonons' energy, so that a parabolic band's current would be carried at that energy.", "For the coupling and the range of masses, a band is taken as a parabola in each direction, which understates α and the polaron's mass where it flattens further out. Where it doesn't reach the phonons' energy, the parabola is fitted where it comes nearest to that, and is rough. In the coupling, a split-off band counts by its Boltzmann factor at 300 K, or is left out if it's over 0.04 eV away and flat in some direction. A polaron's mass is the conductivity mass times the factor that Feynman's whole solution gives for the ellipsoid that best fits its band."]}, "run_times": {"this_property": ["r²SCAN+rVV10 finite-difference Γ-point phonons with their ground state (8 atoms, 75 k-points): 25 s on 16 vCPUs (AMD EPYC).", "r²SCAN DFPT permittivity and Born charges with their ground state (8 atoms, 75 k-points, further k-points of its own for the field's response): 12 s on 16 vCPUs (AMD EPYC).", "r²SCAN+rVV10 single point with band energies, 2 runs (8 atoms, 75 k-points, bands at 49 k-points): 13 s each on 4 vCPUs (AMD EPYC).", "r²SCAN+rVV10 single point with band energies (8 atoms, 75 k-points, bands at 169 k-points): 27 s on 4 vCPUs (Intel Xeon).", "Together these used 13 vCPU-minutes."]}}